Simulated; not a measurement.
{"formula": "La3SnN", "space_group": "P6_3/mmc", "property": "a calculation that gave no result", "of": {"calculation": "magnetocrystalline anisotropy", "settings": {"functional": "r2SCAN", "self-consistent": false}}, "method": {"name": "magnetocrystalline anisotropy, for the crystal as relaxed in r²SCAN+rVV10", "program": "dft"}, "caution": "The crystal's structure or ground state is in some doubt; see the notes after the results.", "structure": {"cell": {"a": 7.119, "c": 6.04}, "sites": [["La", "6h", 0.835, 0.67, 0.25], ["Sn", "2c", "1/3", "2/3", 0.25], ["N", "2a", 0, 0, 0]], "relaxed_in": "r²SCAN+rVV10", "starting_structure": "a calculated one from the Alexandria database"}, "ground_state": {"method": "r²SCAN+rVV10", "program": "dft", "energy_above_hull_meV_per_atom": 35, "magnetic_order": "ferromagnetic", "kind_of_order_is_decided_in_this_method": false}, "notes_on_the_results": {"notes": ["The anisotropy is not settled, since the spins' response to spin–orbit coupling could not be solved.", "The remaining notes are on the crystal's structure and ground state.", "The crystal lies 35 meV per atom above another structure of this formula, one from the Materials Project in space group Pm-3m.", "DFT often gives a metal weak moments that the real one lacks, so this one's may not be real."]}, "run_times": {"this_calculation": ["r²SCAN single point with force-theorem magnetic anisotropy, stopped by an error (10 atoms, 162 k-points, spin-polarised): 42 s on 16 vCPUs (Intel Xeon)."]}}